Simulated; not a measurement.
{"formula": "Tl2TcI4Br2", "space_group": "C2/m", "property": "effective masses", "method": {"name": "r²SCAN+rVV10 without spin–orbit coupling or phonons, as the bare bands' conductivity masses, averaged over each edge's carriers at 300 K", "program": "The DFT code and BoltzTraP2 26.3.1", "known_error": "We have no test on magnets, whose masses depend strongly on the functional."}, "notes": ["A carrier's mass is the harmonic mean over directions.", "The distance to the next band is the least at one k-point, among the states within 0.1 eV of the edge.", "Spin–orbit coupling on its heavy atoms can change the masses markedly.", "The moments are held in their order, which a real crystal may have lost at 300 K. Another order, even of nearly the same energy, can halve or double a heavy mass.", "Values are capped at 50 mₑ. A heavier mass is only rough, and the interpolation's noise can make it far too light.", "The remaining notes are on the crystal's structure and ground state.", "Without a U, the gap in r²SCAN+rVV10 of a compound with moments on an open d shell can be several times too narrow.", "With spin–orbit coupling a gap in r²SCAN+rVV10 is usually too narrow, so it needn't be nearer the real one than the gap without.", "r²SCAN+rVV10 can choose the wrong magnetic order, or give one to a crystal that really has none."], "structure": {"cell": {"a": 12.617, "b": 7.814, "c": 7.967, "beta": 128.19}, "sites": [["Tl", "4i", 0.2493, 0, 0.7193], ["Tc", "2a", 0, 0, 0], ["I", "8j", 0.0337, 0.2455, 0.793], ["Br", "4i", 0.2487, 0, 0.2998]], "relaxed_in": "r²SCAN+rVV10", "starting_structure": "a calculated one from the Alexandria database"}, "values": {"electron_mass_mₑ": 1.3, "electron_masses_by_direction_mₑ": {"along b": 0.73, "at 12° from c": 1.3, "at 12° from the normal to the bc plane": 3.9}, "electron_density_of_states_mass_mₑ": 1.3, "effective_density_of_conduction_states_at_300_K_per_cm3": 3.7e+19, "distance_to_the_next_conduction_band_of_its_spin_eV": 0.22, "hole_mass_mₑ": 0.94, "hole_masses_by_direction_mₑ": {"along b": 0.53, "along c": 0.76, "normal to the bc plane": "over 50"}, "hole_density_of_states_mass_mₑ": 1.8, "effective_density_of_valence_states_at_300_K_per_cm3": 6.2e+19, "distance_to_the_next_valence_band_of_its_spin_eV": 0.06}, "ground_state": {"method": "r²SCAN+rVV10", "program": "dft", "energy_above_hull_meV_per_atom": 0, "magnetic_order": "antiferromagnetic"}, "notes_on_the_results": {"notes": ["Holes: 0.53 mₑ along b, 0.76 along c and 160 normal to the bc plane, with a harmonic mean of 0.94. Their density-of-states mass, with all bands and valleys, is 1.82 mₑ. At the edge's own wavevector, the next band of its spin lies 0.12 eV lower. Among the states within 0.1 eV of the edge, that vertical distance falls to about 0.06 eV.", "The magnetic cell is twice as large as the crystal's primitive cell. That folds the bands, so the next band can be the same one, brought from another wavevector."]}, "run_times": {"this_property": ["r²SCAN+rVV10 single point with band energies, 5 runs (18 atoms, 64 k-points, spin-polarised): from 27 s (bands at 33 k-points) to 4.2 min (bands at 320 k-points) on 16 vCPUs, summing to 9.2 min.", "BoltzTraP2, band interpolation and Boltzmann transport (18 atoms, 18 bands, 476 irreducible k-points): 6 s on 4 vCPUs (AMD EPYC).", "Together these used 2.5 vCPU-hours."]}}